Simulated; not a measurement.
{"formula": "YRu2GeP", "space_group": "I4mm", "property": "orbital make-up of the electronic states", "method": {"name": "r²SCAN, with Löwdin's projections of the states", "program": "our DFT code", "known_error": "In our tests on 61 crystals, our DFT code and VASP agreed within 0.05 eV on a centre and 1 point on a share nine times in ten, but another choice of orbitals often changes a share by 10 to 60% of itself, and typically moves a centre by 0.1 eV, or by 0.3 for an early metal's d and 0.7 for a metal's p."}, "notes": ["Our DFT code projects the states on free atoms' orbitals, made orthogonal by Löwdin's method, and our own script averages over energy, so counts and shares are approximate.", "A shell's centre is the mean energy of the middle 80% of its filled states, over all its element's atoms, and its marks are the means around their 10% and 90% points. Its count includes its share of the bonds, so a formally empty shell has one too.", "Energies are from the Fermi level, and states are counted down to −12 eV, or −17 for Y 4d, Ge 4s, Ge 4p and P 3p. A shell may have gaps between its marks, so its centre is a mean and needn't be a level. Weight in a distant band can pull a mark far out, and the centre too.", "Densities of states are of both spins, and are converged to about 5%, except beside narrow peaks and in dips. Those at the Fermi level are averaged over about 0.1 eV, so beside a steep edge they take in its tail.", "The rest of the states lies in shells that aren't named, such as most elements' outer s, or in no orbital, as between the atoms. Most metals' empty p shells aren't projected on, so their neighbours' counts and shares take in part of that weight.", "The d shell of Y is wide enough to take in part of the neighbours' states, so its weight in the filled states and at the Fermi level can be too high."], "structure": {"cell": {"a": 4.126, "c": 9.725}, "sites": [["Y", "2a", 0, 0, 0], ["Ru", "4b", 0, 0.5, 0.2408], ["Ge", "2a", 0, 0, 0.3755], ["P", "2a", 0, 0, 0.6332]], "relaxed_in": "r²SCAN", "starting_structure": "a calculated one from the Open Quantum Materials Database"}, "values": {"filled_shells": {"Y 4d": {"electrons_per_atom": 2.0, "centre_eV": -2.91, "lower_mark_eV": -8.4, "upper_mark_eV": -0.4}, "Ru 4d": {"electrons_per_atom": 7.4, "centre_eV": -2.75, "lower_mark_eV": -5.5, "upper_mark_eV": -0.9}, "Ge 4s": {"electrons_per_atom": 1.3, "centre_eV": -9.49, "lower_mark_eV": -11.6, "upper_mark_eV": -5.0}, "Ge 4p": {"electrons_per_atom": 2.8, "centre_eV": -3.98, "lower_mark_eV": -6.7, "upper_mark_eV": -1.7}, "P 3p": {"electrons_per_atom": 3.4, "centre_eV": -5.1, "lower_mark_eV": -6.9, "upper_mark_eV": -2.3}}, "states_at_the_fermi_level_per_eV_per_atom": 0.32, "mean_states_per_eV_per_atom_in_ranges_from_the_fermi_level": {"−1.5 to 0 eV": 0.63, "−0.3 to 0 eV": 0.37, "0 to 0.3 eV": 0.31, "0 to 1.5 eV": 0.41}, "shares_at_the_fermi_level_percent": {"Ru 4d": 45, "Y 4d": 27, "Ge 4p": 7, "P 3p": 6, "Ge 4s": 1, "the rest": 13}, "states_at_the_fermi_level_per_eV_per_atom_of_its_element": {"Y 4d": 0.43, "Ru 4d": 0.37, "Ge 4s": 0.024, "Ge 4p": 0.12, "P 3p": 0.1}}, "ground_state": {"method": "r²SCAN", "program": "our DFT code", "energy_above_hull_meV_per_atom": 0, "magnetic_order": "none"}, "notes_on_the_results": {"notes": ["Within 1.5 eV of the Fermi level the density of states, per eV and atom and averaged over about 0.1 eV, is highest (1.00) at the lower end of that range. Within 1.5 eV of the Fermi level it is lowest (0.28) at +0.85 eV."]}, "run_times": {"this_property": ["Our DFT code, r²SCAN single point with density of states (5 atoms, 9×9×9 k-mesh, 17×17×17 k-mesh for the density of states): 46 s on 4 vCPUs (AMD EPYC)."]}}